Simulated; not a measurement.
{"formula": "AlVO4", "space_group": "C2/m", "property": "point defect", "of": {"defect": "Ni on V's site"}, "method": {"name": "HSE06 supercell at one k-point, with the atoms held where r²SCAN left them after a search in PBEsol, and corrected for its size", "program": "VASP 6.6.1, with our DFT code for the band gap and the permittivities, and pydefect 0.10.1 for the correction", "known_error": "Twelve levels of V to Ni in five semiconductors, none an oxide or halide, lay 0.2 eV too near the valence band on average and up to 0.75."}, "notes": ["Charges from +3 to −3 were calculated, in a supercell of 96 atoms whose images lie 9.6 Å apart. There, at one mean-value k-point, away from Γ, VASP relaxed 34 defect structures with PBEsol, and then, with r²SCAN, the best at each charge that the defect held. A relaxation stops, often at its first step in the second functional, once it is predicted to gain under 4 meV more in the first or 8 meV in the second, and that gain is counted. One that runs out of steps may have up to 50 meV left. The size correction (after Kumagai and Oba) uses a static permittivity of 11 to 32 by axis.", "The remaining notes are on the crystal's structure and ground state.", "In our tests on thirteen oxides of pentavalent V, the gap in r²SCAN was from 13% narrower than the measured one to 30% wider, and more often wider."], "caution": "Some of these results are doubtful; see the notes after them.", "values": {"stable_charges": null, "transition_levels": null}, "structure": {"cell": {"a": 11.665, "b": 3.601, "c": 6.372, "beta": 107.87}, "sites": [["Al", "4i", 0.2053, 0, 0.3179], ["V", "4i", 0.1012, 0, 0.7386], ["O", "4i", 0.0515, 0, 0.3465], ["O", "4i", 0.1405, 0, 0.0088], ["O", "4i", 0.2616, 0, 0.6476], ["O", "4i", 0.3667, 0, 0.3027]], "relaxed_in": "r²SCAN", "starting_structure": "a calculated one from the Alexandria database"}, "ground_state": {"method": "r²SCAN", "program": "our DFT code", "energy_above_hull_meV_per_atom": 11, "magnetic_order": "none"}, "notes_on_the_results": {"notes": ["VASP then ran HSE06 on eight of the defect's structures and on the perfect cell, with the atoms held. Those are the states that were stable in r²SCAN or might become so, with any other spin that lay lowest in PBEsol but that neither of the two could hold, and the hybrid hasn't tested any other charge. The valence-band top is the perfect cell's highest level, moved by r²SCAN's step from its k-point to the true top, and the gap of 3.9 eV is HSE06's by our DFT code.", "Its levels in HSE06 aren't settled, since not every run finished soundly.", "Counting from the valence-band top, the study from r²SCAN's energies, in the same gap, has (+3/+2) at 0.03 eV; (+2/+1) at 1.15 eV; (+1/0) at 1.40 eV; (0/−1) at 1.95 eV; (−1/−2) at 2.21 eV.", "These further numbers aren't settled. Another state at a charge of −3 isn't counted, since a carrier is held only weakly or loosely, and a distortion that wasn't calculated might trap it. If it is counted, then by HSE06's own states, at +2, +1, 0, −1, −2 and −3, (+2/+1) lies 0.63 eV above the valence-band top, (+1/−2) lies 1.93 eV above the valence-band top and (−2/−3) lies 0.16 eV below the conduction-band bottom. The energy of so spread an electron depends on the cell. At its one k-point, the perfect crystal's lowest empty level lies 0.00 eV above the conduction-band bottom, and the electron gains up to 0.13 eV by exchange with itself.", "The remaining notes are on the crystal's structure and ground state.", "The crystal lies 11 meV per atom above another structure of this formula, one from the Materials Project in space group P-1."]}, "run_times": {"this_property": ["Our DFT code, r²SCAN single point (12 atoms, 80 k-points): 7 s on 4 vCPUs (Intel Xeon).", "Our DFT code, HSE06 single point with band energies (12 atoms, 80 k-points, bands at 8 k-points): 76 s on 16 vCPUs (Intel Xeon).", "Our DFT code, r²SCAN single point with band energies (12 atoms, 196 k-points, bands at 4 k-points): 13 s on 4 vCPUs (Intel Xeon).", "Our DFT code, r²SCAN DFPT Γ-point phonons, permittivity and Born charges with their ground state (12 atoms, 120 k-points, further k-points of its own for the field's response): 20 s on 16 vCPUs (AMD EPYC).", "pydefect, finite-size charge corrections, 48 runs: 2 to 4 s each on 4 vCPUs, summing to 2.0 min.", "Its runs, timed or not, include those on the perfect crystal, and the semilocal search for the defect's structures."]}}